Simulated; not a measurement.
{"material": "amorphous SiO₂/largely crystalline HfO₂ with an oxide layer of Sr", "family": "dipole layers between amorphous silica and largely crystalline hafnia", "design": {"dopant": "Sr", "codopant": null, "share": 50}, "added_cations_1e14_per_cm2": {"Sr": 7.26}, "method": "Learned potentials made this structure. NEP89 quenched the two films, and PET-MAD relaxed them, and then, with every mass set to 25 u, melted the middle of the stack at 5000 K, held it at 3200 K for 4.5 ps, cooled it to 1400 K in 9 ps and then to 100 K, and relaxed it. r²SCAN at 500 eV (PAW, Γ point, dipole correction) then relaxed it for up to 12 steps, towards 0.12 eV/Å. Atoms tagged 0 stayed where the potentials put them, and those tagged 2 moved as one body. The undoped stacks' and crystalline oxides' values were calculated beforehand in the DFT code, with the same PAW files. A threshold shift is the vacuum step of a blank, which is the same stack with a layer of HfO₂, less this stack's.", "check_against_measurements": "This method missed its check: for six elements, differences between mean shifts were 0.32 V off, where 0.25 was allowed and predicting no change gives 0.44. That supports a large change's direction, and not its size. The other quantities are unchecked. Measured with Sr alone, in other stacks: the most negative of five caps of unknown dose (Kirsch et al., Applied Physics Letters, 2008), whose shifts were 0.25 to 0.6 V in size (Sivasubramani et al., VLSI Symposium 2007).", "limits": "There is no silicon channel, gate metal or fixed charge, and the layer was put at the interface by hand. The potentials have no explicit long-range electrostatics. PET-MAD's energies favour large dipoles more than r²SCAN's do, so it probably exaggerates differences between layers. The slab's free faces can set its gap. The melt's height is fixed by an assumed volume for each oxide, which the added thickness mostly repeats.", "note": "This is one small glass. Its step scatters from glass to glass by 0.6 to 1.2 V, depending on the layer, so only the mean of many is a prediction. A state's shares are as the DFT code divides it among the atoms, and another division would give other shares.", "zero_of_the_shifts": "The blank only adds HfO₂ to HfO₂, which should shift nothing, yet its vacuum step lies 0.26 ± 0.05 V from that of the stack with no layer, for an unknown cause. So the zero of these shifts is unsure by about that much, and those from the blank were mostly more negative than the measured ones.", "threshold_shift_of_all_cells_V": {"mean": -1.185, "standard_error": 0.085, "cells": 127, "mean_from_the_stack_with_no_layer": -0.909}, "r2SCAN": {"vacuum_step_hafnia_less_silica_eV": 0.359, "slab_gap_eV": 3.351, "highest_filled_state_shares": {"O": 0.93, "Si": 0.0, "Hf": 0.03, "Sr": 0.04}, "lowest_empty_state_shares": {"O": 0.71, "Si": 0.2, "Hf": 0.01, "Sr": 0.08}, "threshold_shift_V": -2.189, "largest_force_left_eV_per_angstrom": 0.087, "dopants": {"Sr": {"effective_coordination_number": 5.02, "oxygen_bond_angstrom": 2.47, "share_of_its_oxygens_on_Si": 0.36, "share_of_its_oxygens_on_Hf": 0.79}}, "Si_O_Si_bridges": 43, "oxygens_on_one_Si": 10, "O_O_bonds": 0}, "structure_from_the_learned_potentials": {"cell_angstrom": [10.5, 10.5, 29.0], "elements": "O O Si O O Si O O O O Si Si O Si O O Si Si Si O Si O O O Si Si O O O O Si Si O O O O Si O O O O O Si O Si Si O Si O O O O Si O O O O O O O O Si O Si Si Si O O Si O O O O O Hf O O O O O O Hf Hf Hf Hf O Hf Hf O O O O O O O Hf O Hf O O O O O O Hf O Hf Hf O O Hf O Hf O O O O O Hf Hf Hf O O Hf O O O Hf O O O Hf Hf O O Hf O O O O Hf Hf O O O O O Sr O Sr O Sr Sr Sr O O Sr Sr Sr O", "tags": "1001110011011110011100101001010001101000000101000011000101100111111101012112212121111221111122222121122112221122212211111111222211122122121122221111111111111111", "positions_angstrom": [[9.516, 9.158, 11.934], [4.109, 6.675, 7.382], [1.584, 4.051, 7.905], [8.882, 1.056, 11.243], [5.191, 6.721, 10.857], [1.295, 4.701, 11.015], [2.352, 7.379, 5.628], [8.678, 5.124, 7.522], [2.326, 10.461, 9.665], [7.527, 5.456, 10.965], [1.629, 8.667, 6.349], [4.917, 8.326, 11.253], [3.46, 8.191, 12.041], [1.253, 9.27, 9.368], [5.796, 7.478, 17.109], [1.655, 8.47, 7.975], [7.398, 9.168, 8.438], [1.989, 7.494, 11.844], [7.942, 1.779, 12.39], [2.22, 5.956, 11.372], [3.836, 0.393, 6.207], [2.869, 3.189, 7.437], [3.92, 0.693, 18.024], [0.127, 3.354, 7.741], [2.739, 3.426, 13.338], [7.943, 5.652, 6.158], [7.91, 9.407, 5.338], [10.305, 10.005, 9.498], [6.96, 10.434, 7.518], [1.32, 8.178, 10.541], [5.672, 6.67, 7.802], [6.789, 10.482, 5.897], [5.194, 10.15, 5.657], [2.139, 9.882, 14.553], [4.691, 9.488, 10.095], [5.534, 3.272, 6.563], [9.143, 10.026, 10.679], [0.074, 8.82, 5.861], [6.182, 8.06, 8.497], [6.534, 6.389, 6.47], [7.602, 4.289, 5.286], [2.514, 9.981, 5.955], [3.943, 3.288, 6.207], [4.37, 1.611, 10.233], [9.007, 8.393, 6.064], [4.234, 7.319, 16.659], [3.984, 0.674, 7.812], [2.973, 6.073, 6.376], [8.116, 2.613, 7.189], [3.692, 1.853, 5.453], [10.172, 5.063, 11.2], [1.663, 4.242, 9.525], [9.042, 3.619, 8.036], [3.614, 4.779, 5.553], [7.008, 1.477, 5.253], [7.271, 6.038, 15.059], [8.846, 6.849, 5.511], [5.297, 4.038, 11.015], [8.415, 3.363, 12.247], [8.65, 8.45, 7.662], [5.913, 5.393, 8.77], [3.892, 0.282, 9.409], [8.72, 3.497, 9.611], [8.728, 4.315, 10.992], [4.998, 2.471, 11.451], [5.974, 5.383, 10.378], [5.935, 8.597, 12.444], [3.958, 2.473, 12.721], [7.038, 2.917, 6.022], [7.761, 9.582, 9.929], [1.665, 5.462, 7.127], [1.672, 3.554, 12.096], [0.435, 6.051, 23.741], [9.272, 6.029, 20.132], [5.162, 2.622, 18.336], [8.075, 7.792, 21.732], [5.355, 0.797, 21.927], [8.841, 0.573, 18.05], [8.12, 2.54, 23.687], [1.569, 9.456, 19.625], [0.43, 2.551, 23.746], [5.326, 9.705, 17.949], [2.836, 7.765, 19.627], [7.183, 5.925, 17.024], [1.127, 8.281, 15.2], [0.428, 9.554, 23.747], [6.827, 4.292, 23.314], [8.051, 7.727, 19.621], [1.069, 6.255, 15.775], [3.584, 3.222, 17.063], [6.827, 9.365, 19.284], [6.86, 6.14, 19.292], [8.075, 4.29, 21.729], [8.12, 9.537, 23.693], [5.354, 4.297, 21.924], [1.577, 7.802, 23.318], [0.105, 0.799, 21.93], [2.781, 0.616, 19.678], [2.825, 7.808, 21.731], [4.116, 9.518, 20.07], [6.607, 2.725, 19.882], [8.075, 0.789, 21.734], [5.354, 7.8, 21.926], [9.14, 2.595, 19.937], [2.492, 4.588, 16.018], [0.103, 7.802, 21.931], [4.239, 2.548, 22.213], [6.826, 7.792, 23.317], [1.127, 7.493, 13.175], [3.891, 2.45, 19.987], [1.575, 0.802, 23.321], [8.124, 6.036, 23.687], [9.49, 2.546, 22.216], [6.355, 1.053, 18.06], [5.678, 2.545, 23.741], [2.871, 9.553, 23.692], [3.565, 8.379, 17.719], [6.39, 4.13, 17.678], [7.863, 4.37, 19.606], [0.092, 10.029, 18.289], [0.049, 6.291, 17.614], [1.038, 4.356, 17.385], [8.896, 4.849, 17.755], [7.731, 0.916, 19.628], [2.826, 4.3, 21.728], [2.876, 6.052, 23.682], [2.873, 2.555, 23.69], [9.492, 6.046, 22.215], [9.34, 9.486, 20.012], [3.897, 7.672, 15.124], [1.219, 1.275, 18.588], [9.488, 9.549, 22.219], [6.824, 0.792, 23.318], [9.798, 8.714, 14.711], [5.682, 6.046, 23.738], [4.243, 6.049, 22.21], [5.685, 9.948, 16.042], [0.104, 4.297, 21.93], [3.909, 6.183, 20.12], [0.6, 8.363, 17.211], [1.58, 4.299, 23.316], [4.238, 9.549, 22.217], [5.677, 9.545, 23.745], [2.826, 0.806, 21.735], [3.367, 4.764, 13.996], [6.352, 1.757, 11.966], [1.941, 2.829, 14.614], [2.391, 4.373, 19.431], [8.669, 7.407, 17.668], [9.908, 2.626, 17.422], [3.735, 5.819, 16.942], [9.058, 7.179, 13.137], [2.391, 1.112, 16.267], [8.135, 10.117, 15.861], [0.107, 0.416, 16.296], [8.24, 1.188, 13.831], [0.08, 0.355, 13.587], [5.276, 6.263, 13.724], [4.49, 9.806, 14.039], [1.342, 6.55, 19.059]]}, "structure_after_r2SCAN": {"cell_angstrom": [10.5, 10.5, 29.0], "elements": "O O Si O O Si O O O O Si Si O Si O O Si Si Si O Si O O O Si Si O O O O Si Si O O O O Si O O O O O Si O Si Si O Si O O O O Si O O O O O O O O Si O Si Si Si O O Si O O O O O Hf O O O O O O Hf Hf Hf Hf O Hf Hf O O O O O O O Hf O Hf O O O O O O Hf O Hf Hf O O Hf O Hf O O O O O Hf Hf Hf O O Hf O O O Hf O O O Hf Hf O O Hf O O O O Hf Hf O O O O O Sr O Sr O Sr Sr Sr O O Sr Sr Sr O", "tags": "1001110011011110011100101001010001101000000101000011000101100111111101012112212121111221111122222121122112221122212211111111222211122122121122221111111111111111", "positions_angstrom": [[9.626, 9.399, 11.895], [4.109, 6.675, 7.382], [1.584, 4.051, 7.905], [8.783, 1.19, 11.057], [5.197, 6.77, 10.81], [1.306, 4.812, 10.97], [2.352, 7.379, 5.628], [8.678, 5.124, 7.522], [2.334, 10.502, 9.65], [7.532, 5.533, 10.931], [1.629, 8.667, 6.349], [4.962, 8.391, 11.165], [3.498, 8.318, 11.902], [1.239, 9.335, 9.34], [6.042, 7.807, 16.877], [1.655, 8.47, 7.975], [7.398, 9.168, 8.438], [2.038, 7.606, 11.779], [7.951, 1.858, 12.31], [2.234, 6.074, 11.267], [3.836, 0.393, 6.207], [2.869, 3.189, 7.437], [4.243, 1.185, 17.769], [0.127, 3.354, 7.741], [2.783, 3.67, 13.3], [7.943, 5.652, 6.158], [7.91, 9.407, 5.338], [10.304, 10.107, 9.396], [6.96, 10.434, 7.518], [1.268, 8.258, 10.515], [5.672, 6.67, 7.802], [6.789, 10.482, 5.897], [5.194, 10.15, 5.657], [2.362, 10.165, 14.316], [4.754, 9.562, 10.01], [5.534, 3.272, 6.563], [9.163, 10.155, 10.608], [0.074, 8.82, 5.861], [6.182, 8.06, 8.497], [6.534, 6.389, 6.47], [7.602, 4.289, 5.286], [2.514, 9.981, 5.955], [3.943, 3.288, 6.207], [4.345, 1.665, 10.257], [9.007, 8.393, 6.064], [4.466, 7.708, 16.496], [3.984, 0.674, 7.812], [2.973, 6.073, 6.376], [8.116, 2.613, 7.189], [3.692, 1.853, 5.453], [10.185, 5.155, 11.146], [1.67, 4.272, 9.506], [9.042, 3.619, 8.036], [3.614, 4.779, 5.553], [7.008, 1.477, 5.253], [7.584, 6.427, 14.817], [8.846, 6.849, 5.511], [5.306, 4.088, 11.012], [8.412, 3.447, 12.207], [8.65, 8.45, 7.662], [5.913, 5.393, 8.77], [3.898, 0.335, 9.414], [8.719, 3.561, 9.602], [8.74, 4.41, 10.968], [4.978, 2.544, 11.47], [5.98, 5.426, 10.376], [6.015, 8.671, 12.314], [3.934, 2.587, 12.738], [7.038, 2.917, 6.022], [7.796, 9.57, 9.915], [1.665, 5.462, 7.127], [1.702, 3.693, 12.064], [0.832, 6.583, 23.489], [9.698, 6.566, 19.802], [5.489, 3.063, 18.002], [8.472, 8.324, 21.48], [5.751, 1.328, 21.676], [9.2, 1.081, 17.834], [8.516, 3.072, 23.435], [1.923, 9.989, 19.436], [0.826, 3.083, 23.494], [5.593, 10.168, 17.765], [3.162, 8.283, 19.417], [7.475, 6.327, 16.792], [1.34, 8.607, 15.102], [0.824, 10.085, 23.496], [7.224, 4.823, 23.062], [8.328, 8.198, 19.386], [1.211, 6.608, 15.684], [3.836, 3.642, 16.793], [7.164, 9.831, 19.014], [7.209, 6.546, 19.092], [8.472, 4.821, 21.477], [8.516, 10.069, 23.441], [5.751, 4.828, 21.672], [1.974, 8.334, 23.066], [0.501, 1.331, 21.678], [3.12, 1.156, 19.436], [3.222, 8.34, 21.48], [4.482, 10.065, 19.804], [6.976, 3.243, 19.513], [8.472, 1.32, 21.482], [5.751, 8.332, 21.674], [9.508, 3.077, 19.719], [2.652, 5.016, 15.896], [0.499, 8.333, 21.68], [4.636, 3.079, 21.961], [7.222, 8.324, 23.065], [1.25, 7.641, 13.142], [4.296, 2.948, 19.718], [1.972, 1.333, 23.07], [8.521, 6.568, 23.435], [9.887, 3.078, 21.964], [6.692, 1.479, 17.785], [6.075, 3.077, 23.489], [3.267, 10.085, 23.44], [3.849, 8.866, 17.483], [6.54, 4.608, 17.221], [8.266, 4.826, 19.407], [0.437, 10.491, 18.104], [0.309, 6.705, 17.635], [1.329, 4.819, 17.382], [9.163, 5.235, 17.536], [8.077, 1.423, 19.38], [3.222, 4.831, 21.476], [3.272, 6.583, 23.43], [3.27, 3.086, 23.438], [9.889, 6.577, 21.963], [9.674, 9.967, 19.764], [4.1, 7.958, 14.946], [1.562, 1.746, 18.311], [9.885, 10.08, 21.967], [7.221, 1.323, 23.067], [10.024, 9.051, 14.624], [6.078, 6.577, 23.486], [4.639, 6.58, 21.958], [5.888, 10.302, 15.835], [0.501, 4.828, 21.678], [4.352, 6.777, 19.872], [0.895, 8.748, 17.119], [1.977, 4.831, 23.064], [4.635, 10.081, 21.965], [6.074, 10.076, 23.493], [3.222, 1.337, 21.483], [3.506, 5.014, 13.821], [6.322, 1.817, 12.006], [1.926, 3.234, 14.603], [2.955, 4.947, 19.162], [8.925, 7.856, 17.442], [10.287, 3.056, 17.106], [3.852, 6.27, 16.875], [9.224, 7.429, 13.169], [2.723, 1.438, 16.008], [8.362, 10.375, 15.832], [0.432, 0.743, 16.079], [8.349, 1.265, 13.716], [0.256, 0.642, 13.494], [5.485, 6.477, 13.65], [4.724, 10.075, 13.842], [1.713, 7.021, 18.974]]}, "run_times": ["melt and quench of 2 cells with the learned potential PET-MAD, 64 runs (160 atoms): 2,060 to 5,392 s each on 4 vCPUs (AMD EPYC, Intel Xeon).", "r²SCAN relaxation, 127 runs (160 atoms): 83 to 706 s each on 16 vCPUs (AMD EPYC, Intel Xeon).", "HSE06 single point, 4 runs (160 atoms): 406 to 810 s each on 16 vCPUs (AMD EPYC, Intel Xeon)."]}